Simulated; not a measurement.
{"material": "amorphous Si₈₆Y₁₄ oxide", "family": "silicate glasses and oxynitrides", "design": {"base": "Si", "second": "Y", "second_percent": 14, "third": null, "third_percent": 0, "fourth": null, "fourth_percent": 0, "nitrogen": 0}, "nominal_atomic_percent": {"O": 65.87, "Si": 29.35, "Y": 4.78}, "method": "One cell of this glass, which learned potentials quenched from the melt and DFT then relaxed. One cell's values scatter about the glass's. Springs kept the hot anions from pairing. So fast a quench leaves more disorder than a real glass has, and the composition may really crystallise or unmix. VASP then calculated the cells in r²SCAN+rVV10 at one k-point, without spin. A cell counts as relaxed if no force is over 0.15 eV/Å. A learned potential proposes how the ions follow a strain or a field, and directions in which it slides are pinned. That can leave one cell's modulus a fifth too high. The moduli are Voigt's averages, an upper bound. Neighbours are counted within 1.32 times the cation's usual distance to its three nearest anions, and their means are over the cations. The mean bond length averages each kind of bond's median. The formation energy is from the elements' crystals and molecules, whose runs had their own cutoff and k-meshes, with no correction. The electrons' responses are plain r²SCAN's. The spectrum is of independent electrons on a finer mesh, with the empty bands raised by HSE06's shift. Tauc's line is fitted where α is 30,000 to 200,000 per cm, and no gap is given where it ends well below the cells' lowest transitions. The index is at 633 nm, from ε∞ in a finite field, with that spectrum's dispersion.", "check_against_measurements": {"summary": "Against measurements on dense films and bulk glasses of oxides and oxynitrides, this method's mean error, and its root-mean-square error in a change, were: density 1% low and 5% (45 cases); Young's modulus 18% low and 21% (29 cases); index 1% high and 3% (34 cases); dielectric constant κ 3% low and 37% (76 cases); Tauc gap 13% low and 23% (31 cases, and 1 with no value). Over amorphous materials of all sorts, they were 1% high and 2% for 50 bond lengths, and 1% high and 13% for 53 coordination numbers. No formation energy or thermal conductivity was compared.", "properties": {"density": {"bar": "met", "least_change_taken_as_resolved": "12%"}, "Young's modulus": {"bar": "missed, with an error in a change of 21% (23% among films), against a bar of 11% and 64% for predicting no change", "least_change_taken_as_resolved": "26%"}, "refractive index": {"bar": "missed, with an error in a change of 4.1% among films, against a bar of 3.5% and 19% for predicting no change", "least_change_taken_as_resolved": "7%"}, "dielectric constant κ": {"bar": "missed, with an error in a change of 37% (45% among films), against a bar of 15% and 90% for predicting no change", "least_change_taken_as_resolved": "57%"}, "Tauc gap": {"bar": "missed, with an error in a change of 23%, against a bar of 9% and 39% for predicting no change", "least_change_taken_as_resolved": "26%"}, "mean bond length": {"bar": "missed, with an error in a change of 2.7% among films, against a bar of 2% and 22% for predicting no change", "least_change_taken_as_resolved": "4%"}, "mean coordination number": {"bar": "missed, with an error in a change of 13% (15% among films), against a bar of 10% and 69% for predicting no change", "least_change_taken_as_resolved": "17%"}}}, "atoms_in_the_cell": {"O": 67, "Si": 29, "Y": 6}, "density_g_per_cm3": 2.826, "youngs_modulus_gpa": 74.124, "mean_coordination": 4.429, "mean_bond_length_angstrom": 1.794, "formation_energy_ev_per_atom": -3.11, "static_dielectric_constant": 6.044, "refractive_index": 1.573, "tauc_gap_ev": 6.369, "bulk_modulus_gpa": 40.186, "shear_modulus_gpa": 31.077, "electronic_dielectric_constant": 2.441, "hse06_gap_between_levels_at_gamma_ev": 5.663, "failures": [], "structure_from_the_learned_potential": {"cubic_cell_side_angstrom": 11.263, "positions_angstrom": {"O": [[4.114, 8.887, 6.061], [9.273, 4.384, 5.524], [10.199, 6.996, 5.498], [11.041, 4.101, 1.668], [3.413, 0.459, 8.711], [5.159, 6.774, 9.69], [2.037, 5.201, 2.489], [6.415, 5.4, 4.235], [2.535, 6.545, 7.075], [8.211, 1.894, 5.651], [0.678, 6.675, 9.482], [7.398, 3.058, 3.154], [3.412, 10.793, 0.086], [11.185, 8.809, 0.385], [5.396, 3.974, 9.856], [5.154, 0.217, 1.92], [8.947, 5.974, 3.472], [6.533, 8.505, 7.854], [5.435, 3.104, 4.952], [8.965, 3.147, 0.362], [7.309, 10.222, 2.872], [9.686, 5.832, 8.251], [2.71, 1.111, 2.106], [3.026, 6.687, 4.43], [11.008, 9.543, 5.251], [4.256, 6.459, 2.132], [5.865, 8.886, 1.162], [8.585, 8.998, 6.106], [10.7, 4.565, 10.337], [4.861, 6.02, 6.322], [0.085, 5.034, 4.168], [1.658, 2.01, 7.36], [2.476, 9.105, 9.077], [8.297, 1.178, 10.012], [6.314, 7.721, 4.943], [10.641, 8.533, 7.642], [7.834, 10.752, 8.014], [2.084, 7.883, 2.124], [0.051, 2.049, 9.379], [9.813, 0.011, 3.528], [6.401, 10.229, 5.77], [4.38, 1.99, 0.171], [10.4, 2.418, 6.913], [5.034, 4.017, 2.523], [10.985, 7.014, 2.253], [1.16, 0.267, 4.121], [8.467, 7.947, 1.887], [3.608, 4.465, 0.325], [4.708, 9.742, 9.507], [8.194, 3.673, 7.717], [10.233, 10.867, 9.189], [3.03, 2.962, 9.38], [4.176, 2.354, 7.045], [0.559, 4.324, 8.072], [8.242, 9.86, 10.554], [3.235, 1.767, 4.627], [5.03, 9.314, 3.539], [10.441, 0.793, 0.206], [7.436, 5.994, 6.772], [3.096, 4.285, 5.506], [0.115, 9.59, 2.684], [9.13, 5.684, 0.849], [7.436, 5.562, 9.451], [8.236, 0.838, 1.423], [1.33, 10.999, 10.074], [6.038, 5.582, 0.572], [1.196, 2.809, 3.371]], "Si": [[5.826, 10.072, 2.278], [4.079, 3.294, 10.535], [8.932, 1.569, 0.199], [0.766, 4.281, 2.921], [10.135, 8.495, 6.17], [2.754, 6.597, 2.855], [9.996, 4.367, 0.467], [7.356, 9.583, 6.981], [3.862, 0.719, 1.043], [0.006, 0.588, 10.035], [6.31, 6.234, 5.673], [9.95, 5.604, 4.743], [8.98, 3.03, 6.419], [3.943, 2.892, 5.545], [5.978, 5.464, 10.131], [2.069, 1.473, 3.552], [9.43, 6.665, 2.081], [8.204, 5.258, 8.038], [6.157, 3.824, 3.703], [4.677, 5.06, 1.366], [3.073, 1.896, 8.134], [11.097, 5.44, 9.022], [8.607, 10.963, 9.402], [0.556, 8.324, 1.767], [0.33, 2.739, 7.928], [11.157, 10.537, 4.01], [3.247, 5.876, 5.854], [3.181, 10.455, 9.731], [5.353, 9.14, 5.154]], "Y": [[3.995, 7.933, 7.994], [7.897, 1.036, 3.747], [6.329, 8.72, 10.14], [0.383, 8.78, 9.435], [6.483, 7.352, 2.68], [9.252, 10.114, 1.5]]}}, "structure_relaxed_by_dft": {"cubic_cell_side_angstrom": 11.244, "positions_angstrom": {"O": [[4.063, 8.873, 6.059], [9.247, 4.372, 5.51], [10.173, 6.985, 5.492], [11.023, 4.085, 1.66], [3.432, 0.457, 8.71], [5.149, 6.739, 9.652], [2.045, 5.185, 2.478], [6.418, 5.401, 4.225], [2.509, 6.511, 7.068], [8.198, 1.867, 5.649], [0.688, 6.681, 9.467], [7.429, 3.061, 3.153], [3.41, 10.774, 0.107], [11.171, 8.833, 0.394], [5.427, 3.95, 9.859], [5.146, 0.239, 1.943], [8.931, 5.972, 3.456], [6.5, 8.495, 7.83], [5.442, 3.097, 4.922], [8.942, 3.142, 0.343], [7.286, 10.166, 2.878], [9.694, 5.808, 8.215], [2.685, 1.102, 2.111], [3.029, 6.668, 4.425], [10.978, 9.535, 5.291], [4.265, 6.461, 2.133], [5.845, 8.884, 1.146], [8.53, 8.975, 6.048], [10.701, 4.559, 10.31], [4.848, 5.992, 6.316], [0.086, 5.037, 4.156], [1.677, 1.993, 7.347], [2.443, 9.11, 9.05], [8.267, 1.164, 9.986], [6.268, 7.714, 4.943], [10.513, 8.513, 7.672], [7.845, 10.726, 7.973], [2.092, 7.875, 2.122], [0.06, 2.066, 9.365], [9.78, 11.243, 3.534], [6.35, 10.224, 5.754], [4.36, 2.0, 0.191], [10.397, 2.42, 6.896], [5.059, 4.016, 2.495], [10.974, 6.995, 2.221], [1.15, 0.262, 4.137], [8.46, 7.94, 1.862], [3.615, 4.492, 0.308], [4.685, 9.69, 9.524], [8.179, 3.659, 7.705], [10.233, 10.869, 9.171], [3.043, 2.971, 9.356], [4.2, 2.35, 7.032], [0.593, 4.323, 8.047], [8.241, 9.823, 10.516], [3.244, 1.746, 4.621], [4.994, 9.295, 3.527], [10.411, 0.8, 0.21], [7.433, 5.994, 6.758], [3.091, 4.259, 5.485], [0.102, 9.549, 2.721], [9.115, 5.676, 0.824], [7.448, 5.566, 9.43], [8.198, 0.818, 1.417], [1.348, 11.014, 10.077], [6.052, 5.605, 0.566], [1.188, 2.802, 3.384]], "Si": [[5.8, 10.059, 2.273], [4.084, 3.298, 10.521], [8.893, 1.563, 0.196], [0.768, 4.272, 2.915], [10.081, 8.477, 6.172], [2.76, 6.583, 2.851], [9.985, 4.355, 0.452], [7.322, 9.57, 6.948], [3.85, 0.727, 1.059], [0.016, 0.609, 10.029], [6.293, 6.222, 5.668], [9.928, 5.593, 4.732], [8.967, 3.015, 6.407], [3.957, 2.877, 5.528], [5.993, 5.451, 10.113], [2.06, 1.465, 3.563], [9.416, 6.652, 2.059], [8.206, 5.248, 8.015], [6.177, 3.828, 3.685], [4.69, 5.071, 1.355], [3.096, 1.891, 8.121], [11.103, 5.434, 8.995], [8.601, 10.936, 9.37], [0.563, 8.318, 1.771], [0.352, 2.739, 7.906], [11.126, 10.514, 4.034], [3.232, 5.847, 5.847], [3.165, 10.442, 9.733], [5.3, 9.124, 5.148]], "Y": [[3.948, 7.908, 7.993], [7.861, 1.025, 3.748], [6.329, 8.675, 10.12], [0.359, 8.774, 9.424], [6.483, 7.371, 2.683], [9.238, 10.089, 1.503]]}}, "run_times": ["melt and quench on the learned potential PET-MAD-S 1.6 (with VASP's single points, to correct its pressure), 6 runs (97 to 102 atoms): 2,864 to 11,192 s each on 4 vCPUs (AMD EPYC, Intel Xeon).", "r²SCAN+rVV10 relaxation in VASP, 6 runs (97 to 102 atoms): 218 to 645 s each on 16 vCPUs (AMD EPYC, Intel Xeon).", "r²SCAN response to a field in VASP, 4 runs (97 to 102 atoms): 1,168 to 2,360 s each on 16 vCPUs (AMD EPYC).", "r²SCAN+rVV10 force constants in VASP, 4 runs (97 to 102 atoms): 379 to 836 s each on 16 vCPUs (AMD EPYC, Intel Xeon).", "r²SCAN+rVV10 elastic constants in VASP, 4 runs (97 to 102 atoms): 851 to 1,527 s each on 16 vCPUs (AMD EPYC).", "HSE06 levels in VASP, 4 runs (97 to 102 atoms): 169 to 250 s each on 16 vCPUs (AMD EPYC).", "r²SCAN optical spectrum in VASP, 4 runs (97 to 102 atoms): 619 to 1,122 s each on 16 vCPUs (AMD EPYC).", "r²SCAN+rVV10 elastic constants in VASP, with no result, 2 runs: 650 to 735 s each on 16 vCPUs (Intel Xeon)."]}